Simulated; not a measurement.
{"formula": "Mn5S8", "space_group": "F-43m", "property": "band gap", "method": {"name": "HSE06, without phonons or spin–orbit coupling", "program": "dft", "known_error": "In our tests HSE06 and r²SCAN disagreed on which magnets are half-metals, as on Co₂MnSi and Co₂FeSi, and we have no test of one spin's gap against measurement."}, "notes": ["HSE06 exaggerates a metal's splitting of the spins, and can make a half-metal of one that really has no such gap, or no moments.", "The calculation keeps the crystal's symmetry, so it could miss a gap that needs orbitals or charges to order, or atoms to pair.", "The remaining notes are on the crystal's structure and ground state.", "Without a U, r²SCAN can turn an insulating sulfide or selenide with moments into a metal, as r²SCAN did GaV₄S₈ in our tests, though most such metals had no gap in HSE06 either.", "r²SCAN can give a metal moments that are too large, or that the real one lacks, and can choose the wrong order.", "r²SCAN's large moments on Mn made several metals' volumes over 5% too large in our tests."], "caution": "The crystal's structure or ground state is in some doubt; see the notes after the results.", "values": {"band_gap_eV": 0.0, "gap_of_one_spin_eV": 1.89}, "structure": {"cell": {"a": 9.941}, "sites": [["Mn", "4a", 0, 0, 0], ["Mn", "16e", 0.3801, 0.3801, 0.3801], ["S", "16e", 0.1359, 0.1359, 0.1359], ["S", "16e", 0.6174, 0.6174, 0.6174]], "relaxed_in": "r²SCAN", "starting_structure": "a calculated one from the Alexandria database"}, "ground_state": {"method": "r²SCAN", "program": "dft", "energy_above_hull_meV_per_atom": 34, "band_gap_eV": 0.0, "magnetic_order": "ferrimagnetic", "kind_of_order_is_decided_in_this_method": false}, "notes_on_the_results": {"notes": ["It is a half-metal in HSE06: the minority spin has a gap of 1.89 eV, with the Fermi level about 0.7 eV above the gap's lower edge.", "In r²SCAN it is a half-metal too.", "The remaining notes are on the crystal's structure and ground state.", "The magnetic order is undecided, since the lowest states are too close to rank with confidence.", "The Mn ions lie on a symmetry axis and, by a rough count from the net moment, may have their d level partly filled, and no run started from a Jahn–Teller distortion that alternates from ion to ion. So r²SCAN could have missed a gap that needs such a distortion, or an order of the orbitals or charges."]}, "run_times": {"this_property": ["HSE06 single point with band energies, 2 runs (13 atoms, 4×4×4 k-mesh, bands at 1 k-point, spin-polarised): 29 to 31 s each on 16 vCPUs (AMD EPYC).", "PBEsol+U single point, 6 runs (13 atoms, 2×2×2 k-mesh, spin-polarised): 6 to 11 s each on 4 vCPUs, summing to 47 s.", "PBEsol+U search for the lowest filling of the orbitals (13 atoms, 2×2×2 k-mesh, spin-polarised, light settings): 7 s on 4 vCPUs (AMD EPYC).", "Together these used 20 vCPU-minutes."]}}